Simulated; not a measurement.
{"formula": "Fr2Te2Se3", "space_group": "C2/m", "property": "band gap", "method": {"name": "HSE06, without phonons or spin–orbit coupling, but for the values that name the coupling", "program": "dft", "known_error": "In our tests HSE06 closed several narrow gaps, of up to 0.3 eV, and an optical one of 0.75 eV. A zero can also be false where the real crystal has a lower symmetry."}, "notes": ["The calculation keeps the crystal's symmetry, so it could miss a gap that needs orbitals or charges to order, or atoms to pair.", "The remaining notes are on the crystal's structure and ground state.", "Nearly all the compounds of Fr from which the hull is built are copies of like elements' compounds, so a missing competing phase is likelier than usual."], "caution": "The crystal's structure or ground state is in some doubt; see the notes after the results.", "values": {"band_gap_eV": 0.0, "band_gap_with_spin_orbit_eV": 0.0}, "structure": {"cell": {"a": 13.769, "b": 5.459, "c": 7.334, "beta": 73.4}, "sites": [["Fr", "4i", 0.3962, 0, 0.7806], ["Te", "4i", 0.146, 0, 0.6472], ["Se", "2a", 0, 0, 0], ["Se", "4i", 0.3114, 0, 0.3129]], "relaxed_in": "r²SCAN+rVV10", "starting_structure": "a guess, made by putting other elements into another crystal's structure, with its cell estimated from like compounds, by learned potentials and a fit to DFT's volumes"}, "ground_state": {"method": "r²SCAN+rVV10", "program": "dft", "energy_above_hull_meV_per_atom": 45, "band_gap_eV": 0.0, "band_gap_with_spin_orbit_eV": 0.0, "magnetic_order": "none"}, "notes_on_the_results": {"notes": ["The bands touch, cross or nearly do, so any gap is under 0.05 eV.", "The band edges aren't followed once the gap has closed, so how far the bands overlap or have crossed is unknown.", "When HSE06 is made self-consistent with spin–orbit coupling, any gap is still under 0.05 eV.", "The remaining notes are on the crystal's structure and ground state.", "The crystal's relaxation moved far from the starting structure.", "The ground state's bands, in r²SCAN+rVV10, touch or overlap only slightly, and that functional can close a real gap."]}, "run_times": {"this_property": ["HSE06 single point with band energies, 3 runs (7 atoms, 60 k-points): from 25 s (bands at 9 k-points) to 33 s (bands at 15 k-points) on 32 vCPUs (Intel Xeon), summing to 84 s.", "HSE06+SOC single point with band energies, 7 runs (7 atoms, 60 k-points): from 2.2 h to 4.4 h (both of those: bands at 15 k-points) on 32 vCPUs, summing to 23 h.", "Together these used 728 vCPU-hours."]}}